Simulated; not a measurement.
{"formula": "BaTeO4", "space_group": "I4_1/a", "property": "orbital make-up of the electronic states", "method": {"name": "r²SCAN, with Löwdin's projections of the states", "program": "our DFT code", "known_error": "In our tests on 61 crystals, our DFT code and VASP agreed within 0.05 eV on a centre and 1 point on a share nine times in ten, but another choice of orbitals often changes a share by 10 to 60% of itself, and typically moves a centre by 0.1 eV, or by 0.3 for an early metal's d and 0.7 for a metal's p."}, "notes": ["Our DFT code projects the states on free atoms' orbitals, made orthogonal by Löwdin's method, and our own script averages over energy, so counts and shares are approximate.", "A shell's centre is the mean energy of the middle 80% of its filled states, over all its element's atoms, and its marks are the means around their 10% and 90% points. Its count includes its share of the bonds, so a formally empty shell has one too.", "What a shell has below the lowest energy that is counted, as in the 2s bands of N, O and F, is left out, so its count can be short.", "Energies are from the valence-band top, and states are counted down to −12 eV, or −17 for Ba 5p and Te 5s. A shell may have gaps between its marks, so its centre is a mean and needn't be a level. Weight in a distant band can pull a mark far out, and the centre too.", "The shares of the highest filled and the lowest empty state are means over any states that are degenerate with them. Those within 0.3 eV can differ, since a flatter band nearby can outweigh that state.", "The empty d shell of Ba is projected on for the shares, and not for the counts.", "The d shell of Ba is wide enough to take in part of the neighbours' states, so its weight in the filled states can be too high.", "These states are calculated without spin–orbit coupling, which would split Ba 5p and Te 5p.", "The remaining notes are on the crystal's structure and ground state.", "The gap in r²SCAN is typically 20 to 30% too narrow, by our tests."], "caution": "Some of these results are doubtful; see the notes after them.", "values": {"filled_shells": {"Ba 5p": {"electrons_per_atom": 5.9, "centre_eV": -9.45, "lower_mark_eV": -9.8, "upper_mark_eV": -7.9}, "Te 5s": {"electrons_per_atom": 0.6, "centre_eV": -7.63, "lower_mark_eV": -9.1, "upper_mark_eV": -7.2}, "Te 5p": {"electrons_per_atom": 1.4, "centre_eV": -3.73, "lower_mark_eV": -4.1, "upper_mark_eV": -2.8}, "O 2p": {"electrons_per_atom": 5.1, "centre_eV": -1.4, "lower_mark_eV": -4.5, "upper_mark_eV": -0.2}}, "shares_within_0.3_eV_of_the_valence_band_top_percent": {"O 2p": 97, "Ba 5d": 1, "the rest": 2}, "shares_within_0.3_eV_of_the_conduction_band_bottom_percent": {"O 2p": 36, "Te 5s": 22, "Ba 5d": 1, "the rest": 41}, "shares_of_the_highest_filled_state_percent": {"O 2p": 97, "Te 5p": 1, "the rest": 2}, "shares_of_the_lowest_empty_state_percent": {"O 2p": 33, "Te 5s": 20, "the rest": 47}}, "structure": {"origin_choice": 2, "cell": {"a": 5.698, "c": 12.598}, "sites": [["Ba", "4a", 0, 0.25, 0.125], ["Te", "4b", 0, 0.25, 0.625], ["O", "16f", 0.1354, 0.0192, 0.7044]], "relaxed_in": "r²SCAN", "starting_structure": "a calculated one from the Open Quantum Materials Database"}, "ground_state": {"method": "r²SCAN", "program": "our DFT code", "energy_above_hull_meV_per_atom": 56, "magnetic_order": "none"}, "notes_on_the_results": {"notes": ["The highest energy at which Ba 5p holds most of the states is −9.26 eV, and the next band begins 1.30 eV above that.", "The rest of the states lies in shells that aren't named, such as most elements' outer s, or in no orbital, as between the atoms. At the conduction-band bottom it is so large that the named shells are a poor description. Most metals' empty p shells aren't projected on, so their neighbours' counts and shares take in part of that weight.", "The remaining notes are on the crystal's structure and ground state.", "The crystal lies 56 meV per atom above another structure of this formula, one from the Materials Project in space group Pbcn."]}, "run_times": {"this_property": ["Our DFT code, r²SCAN single point with density of states, 2 runs (12 atoms, 5×5×5 k-mesh, 11×11×11 k-mesh for the density of states): 13 to 21 s each on 16 vCPUs.", "Of these, the runs added for the analysis of the shells (methods run: r²SCAN) used 3.5 vCPU-minutes.", "Of these, the runs added for the analysis of the band edges (methods run: r²SCAN) used 5.6 vCPU-minutes.", "A calculation may also rest on runs that weren't added for it."]}}